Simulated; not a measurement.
{"formula": "TlSrPuBr6", "space_group": "P-31c", "property": "Bader charges", "method": {"name": "r²SCAN+U (U = 1 eV on Pu), with Bader's analysis of the density", "program": "our DFT code", "known_error": "In our tests on over 100 crystals, our DFT code's and VASP's mean charges of an element differed by 0.01 e in the median, and by about 0.3 e at most, in perchlorates, where our DFT code's match a calculation with all the electrons."}, "notes": ["A Bader charge is not an oxidation state: in a salt it's usually smaller, and in an alloy it also counts how the atoms share the space.", "Our own script averages the atoms' charges, and gives any maximum of the density on a bond between two like atoms of a non-metal or metalloid to those atoms.", "The values leave out spin–orbit coupling.", "The remaining notes are on the crystal's structure and ground state.", "With spin–orbit coupling a gap in r²SCAN+U is usually too narrow, so it needn't be nearer the real one than the gap without.", "r²SCAN+U can choose the wrong magnetic order, or give one to a crystal that really has none."], "caution": "The crystal's structure or ground state is in some doubt; see the notes after the results.", "structure": {"cell": {"a": 7.758, "c": 13.765}, "sites": [["Tl", "2b", 0, 0, 0], ["Sr", "2c", "1/3", "2/3", 0.25], ["Pu", "2d", "2/3", "1/3", 0.25], ["Br", "12i", 0.0157, 0.371, 0.6308]], "relaxed_in": "r²SCAN+U (U = 1 eV on Pu)", "starting_structure": "a calculated one from the Alexandria database"}, "values": {"mean_charges_e": {"Tl": 0.75, "Sr": 1.6, "Pu": 1.96, "Br": -0.72}, "mean_basin_volumes_Å3": {"Tl": 35.0, "Sr": 19.9, "Pu": 21.6, "Br": 44.7}}, "ground_state": {"method": "r²SCAN+U", "program": "our DFT code", "energy_above_hull_meV_per_atom": 29, "magnetic_order": "ferromagnetic", "kind_of_order_is_decided_in_this_method": false}, "notes_on_the_results": {"notes": ["The basins leave out 4% of the cell, where the density is under 0.001 electrons per bohr³.", "The remaining notes are on the crystal's structure and ground state.", "The ground state's moments on plutonium are the spins alone, without the orbital moments that spin–orbit coupling brings. The real moments on plutonium, and their order, may be quite different, or they may vanish.", "The magnetic order is undecided, since the lowest states are too close to rank with confidence. The spins lie 7.7 Å or more apart and hardly couple, so they would be paramagnetic at all but the lowest temperatures.", "An order of the f orbitals strains the crystal by up to 0.3% and shifts atoms by up to 0.02 Å, which is averaged out in the structure that is given."]}, "run_times": {"this_property": ["Our DFT code, r²SCAN+U single point with Bader charges (18 atoms, 60 k-points, spin-polarised): 2.1 min on 16 vCPUs (Intel Xeon)."]}}